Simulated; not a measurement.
{"material": "R32 Ni₃S₂(10-11) on P4₂/mnm MoO₂(100)", "family": "joints between two conductors", "design": {"substrate": "MoO2 P4_2/mnm", "film": "Ni3S2", "fit": 1}, "method": "One abrupt interface between two stoichiometric slabs in vacuum, at 0 K, with the film strained to the substrate. Indices are on the axes of each space group's standard setting. Each crystal was relaxed beforehand in r²SCAN+rVV10 in VASP. The learned potential PET-MAD ranked its faces and endings, and with D3 chose the arrangement, and but for magnetic metals and some other magnets set the film's thinning and inner displacements and each slab's far face, which DFT holds as they are. r²SCAN+rVV10 in our DFT code (PAW, 480 eV, dipole correction) relaxed up to 6 Å on each side of the interface, and the same atoms of each slab alone, for up to three pairs of endings. The values are those of the pair with the highest work of separation less the cost of its two cuts, which is the potential's less what the bare slabs gain in DFT.", "check_against_measurements": {"summary": "The works were compared with published values for 30 pairs. The 6 pairs of solid elements, whose values rest on estimated surface energies, were 0.27 J/m² off (root mean square), but the 24 of a metal on a carbide, nitride or boride, mostly measured as liquid drops and then raised by 28% (the median by which the solid metals' calculated surface energies exceed their liquids' measured surface tensions), were 1.3 J/m² too high on average, and their differences hardly beat predicting none (1.15 against 1.26 J/m²). The work functions of 41 faces, nearly all of elements, were 0.31 eV off, and 0.11 eV too low on average. Works between other compounds, and the distance, are unchecked. About a fifth of the library was added after this comparison: most of its magnets, ordered alloys and semimetals, every crystal of over 24 atoms, and those with Pr, Nd or a noble gas.", "properties": {"work of separation": {"bar": "missed, with an error in a change of 1.18 J/m², against a bar of 0.45 and 1.44 for predicting no change", "least_change_taken_as_resolved": "1.45 J/m²"}, "contact potential": {"bar": "missed, with an error in a change of 0.41 eV, against a bar of 0.30 and 0.82 for predicting no change", "least_change_taken_as_resolved": "0.45 eV"}}}, "warnings": ["MoO₂ is taken to have no magnetic order, and so has no spin here, whether or not r²SCAN would give it a moment.", "Nothing tests how far the two crystals would react in time, or whether this interface could be grown. Other faces, endings or oxygen contents can give very different values."], "caution": "Some of these results are doubtful; see the notes after them.", "substrate": {"formula": "MoO2", "space_group": "P4_2/mnm", "lattice_lengths_A": [4.912, 4.912, 2.706], "face": "(100)", "cells_in_the_ending": 1, "outer_planes_before_relaxing": "O, Mo at 1.1 Å, O at 2.1 Å, O at 2.5 Å", "on_the_relaxed_bare_face": "each element's outermost atom lies at a depth of 0.0 Å for O and 1.3 Å for Mo", "bare_work_function_eV": 6.25}, "film": {"formula": "Ni3S2", "space_group": "R32", "lattice_lengths_A": [5.659, 5.659, 7.032], "face": "(10-11)", "cells_in_the_ending": 1, "outer_planes_before_relaxing": "NiS, Ni at 1.0 Å, NiS at 2.0 Å", "on_the_relaxed_bare_face": "each element's outermost atom lies at a depth of 0.0 Å for S and 0.2 Å for Ni", "note": "The lattice lengths are the unstrained crystal's, and the bare levels the strained film's.", "bare_work_function_eV": 4.73}, "fit": "5 cells of Ni₃S₂(10-11) on 6 of MoO₂(100), with [1-210] along [01-1], in 79.7 Å² and 165 atoms; the film is strained by +1.4% and −2.7% in the plane and +0.9% along its normal", "values": {"work_of_separation_J_per_m2": 0.64, "shortest_distance_across_A": 1.93, "contact_potential_eV": -1.52}, "standard_errors": {}, "definitions": {"work_of_separation_J_per_m2": "The energy to part the interface into two relaxed slabs, with the film still strained.", "shortest_distance_across_A": "The shortest distance between an atom of the substrate and one of the film.", "contact_potential_eV": "The film's work function less the substrate's, on the bare faces that join."}, "search": ["the learned potential PET-MAD, with D3's dispersion, relaxed 32 placings, and has a work of separation of 0.47 J/m² for this one", "MoO₂ ends, before relaxing and in one cell of its face, in O, Mo at 1.1 Å, O at 2.1 Å, O at 2.5 Å", "Ni₃S₂ ends, before relaxing and in one cell of its face, in NiS, Ni at 1.0 Å, NiS at 2.0 Å", "Ni₃S₂ is chiral, and the search may have laid it in either hand"], "other_endings": [], "bonding": "shortest distance across 1.93 Å (Ni–O, the film's atom first); contacts within 1.17 times their covalent radii and 0.7 Å of both atoms' shortest: Ni–O 5.0 per nm² at 1.93–2.05 Å", "structure": {"cell_A": [[2.706, 4.912, 0.0], [-13.528, 4.912, 0.0], [0.0, 0.0, 38.4]], "symbols": "O Mo O O Mo O O Mo O O Mo O O Mo O O Mo O O Mo O O Mo O O Mo O O Mo O O Mo O O Mo O O Mo O O Mo O O Mo O O Mo O O Mo O O Mo O O Mo O O Mo O O Mo O O Mo O O Mo O O Mo O O Mo O O Mo O O Mo O O Mo O O Mo O O Mo O Ni S Ni S Ni Ni S Ni S Ni Ni S Ni S Ni Ni S Ni S Ni Ni S Ni S Ni Ni S Ni S Ni Ni S Ni S Ni Ni S Ni S Ni Ni S Ni S Ni Ni S Ni S Ni Ni S Ni S Ni Ni S Ni S Ni Ni S Ni S Ni Ni S Ni S Ni Ni S Ni S Ni", "substrate_atoms": 90, "positions_from_the_learned_potential_A": [[-9.48, 5.08, 6.99], [-10.83, 4.93, 8.33], [-9.47, 8.69, 9.2], [-10.82, 6.31, 9.57], [-9.47, 7.35, 10.74], [-10.82, 8.44, 11.75], [-9.47, 5.98, 12.07], [-10.82, 4.91, 13.16], [-9.45, 8.8, 14.24], [-10.81, 6.37, 14.56], [-9.34, 7.39, 15.56], [-10.85, 8.36, 16.67], [-9.46, 6.04, 16.97], [-10.71, 4.98, 18.0], [-12.26, 4.63, 19.26], [-6.77, 5.08, 6.99], [-8.12, 4.93, 8.33], [-9.47, 3.78, 9.2], [-8.12, 6.31, 9.57], [-6.77, 7.35, 10.74], [-8.12, 8.44, 11.75], [-6.76, 5.98, 12.07], [-8.12, 4.91, 13.16], [-9.51, 3.83, 14.24], [-8.12, 6.26, 14.51], [-6.89, 7.35, 15.61], [-8.1, 8.45, 16.79], [-6.79, 5.95, 17.18], [-8.17, 4.79, 17.91], [-9.34, 5.17, 19.41], [-4.06, 5.08, 6.99], [-5.42, 4.93, 8.33], [-6.77, 3.78, 9.2], [-5.41, 6.31, 9.57], [-4.06, 7.35, 10.74], [-8.12, 3.53, 11.75], [-4.06, 5.98, 12.07], [-5.41, 4.91, 13.16], [-6.74, 3.84, 14.24], [-5.4, 6.33, 14.64], [-6.62, 2.44, 15.62], [-8.17, 3.4, 16.65], [-3.98, 6.03, 17.15], [-5.24, 4.82, 18.11], [-6.82, 4.05, 19.0], [-1.36, 5.08, 6.99], [-2.71, 4.93, 8.33], [-4.06, 3.78, 9.2], [-2.71, 6.31, 9.57], [-4.06, 2.44, 10.74], [-5.41, 3.53, 11.75], [-1.35, 5.98, 12.07], [-2.71, 4.91, 13.16], [-4.08, 3.82, 14.22], [-2.71, 6.23, 14.55], [-4.16, 2.45, 15.61], [-5.35, 3.6, 16.71], [-1.37, 5.98, 17.19], [-2.79, 4.75, 18.1], [-4.07, 3.79, 19.31], [-12.18, 5.08, 6.99], [-0.0, 0.02, 8.33], [1.35, 3.78, 9.2], [0.0, 1.4, 9.57], [-12.18, 7.35, 10.74], [-0.0, 3.53, 11.75], [-12.18, 5.98, 12.07], [0.0, 0.0, 13.16], [1.33, 3.85, 14.23], [-0.02, 1.37, 14.49], [1.23, 2.45, 15.54], [0.04, 3.57, 16.72], [-12.17, 5.97, 17.03], [2.65, 4.87, 17.86], [1.43, 4.91, 19.32], [1.35, 5.08, 6.99], [-0.0, 4.93, 8.33], [-1.35, 3.78, 9.2], [-2.71, 1.4, 9.57], [-1.35, 2.44, 10.74], [-2.71, 3.53, 11.75], [-1.35, 1.07, 12.07], [-0.0, 4.91, 13.16], [-1.33, 3.87, 14.21], [-2.69, 1.44, 14.61], [-1.24, 2.51, 15.55], [-2.72, 3.49, 16.68], [-1.31, 1.21, 17.04], [0.1, 4.92, 17.97], [-1.19, 4.29, 19.29], [-4.27, 5.79, 31.26], [-4.5, 3.62, 31.41], [-6.43, 3.2, 30.4], [-7.01, 5.14, 29.36], [-4.32, 2.72, 29.29], [-4.12, 5.87, 27.34], [-4.51, 3.66, 27.32], [-6.4, 3.19, 26.31], [-6.93, 5.12, 25.35], [-4.24, 2.67, 25.25], [-3.96, 5.86, 23.31], [-4.4, 3.67, 23.25], [-6.28, 3.19, 22.23], [-6.85, 5.15, 21.42], [-5.23, 6.52, 21.33], [-8.06, 4.8, 31.26], [-5.59, 7.54, 31.41], [-7.51, 7.12, 30.4], [-10.79, 4.16, 29.36], [-5.4, 6.65, 29.29], [-7.91, 4.88, 27.34], [-5.59, 7.59, 27.32], [-7.48, 7.12, 26.31], [-10.76, 4.13, 25.35], [-5.31, 6.58, 25.28], [-7.81, 4.82, 23.36], [-5.45, 7.54, 23.31], [-7.4, 7.05, 22.38], [-10.68, 4.02, 21.52], [-9.04, 5.42, 21.3], [-9.14, 8.73, 31.26], [-9.38, 6.56, 31.41], [-11.3, 6.14, 30.4], [1.65, 3.18, 29.36], [-9.19, 5.66, 29.29], [-8.99, 8.81, 27.34], [-9.38, 6.61, 27.32], [-11.27, 6.14, 26.31], [1.67, 3.14, 25.3], [-9.12, 5.58, 25.3], [-8.98, 8.71, 23.38], [-9.33, 6.49, 23.3], [-11.23, 6.04, 22.28], [-11.84, 7.95, 21.31], [-10.07, 9.33, 21.21], [0.6, 2.84, 31.26], [0.37, 0.67, 31.41], [1.15, 5.16, 30.4], [-2.14, 2.19, 29.36], [-10.27, 9.59, 29.29], [0.75, 2.92, 27.34], [0.36, 0.71, 27.32], [1.18, 5.16, 26.31], [-2.1, 2.16, 25.29], [-10.23, 9.53, 25.28], [0.73, 2.85, 23.25], [-13.15, 5.51, 23.23], [1.21, 5.09, 22.17], [-2.09, 2.15, 21.26], [-0.47, 3.58, 21.11], [-3.19, 1.86, 31.26], [-0.72, 4.6, 31.41], [-2.64, 4.18, 30.4], [-3.22, 6.12, 29.36], [-0.53, 3.7, 29.29], [-3.04, 1.94, 27.34], [-0.72, 4.64, 27.32], [-2.61, 4.18, 26.31], [-3.14, 6.1, 25.33], [-0.48, 3.65, 25.25], [-3.01, 1.94, 23.21], [-0.67, 4.61, 23.22], [-2.55, 4.21, 22.18], [-3.11, 6.19, 21.14], [-4.16, 2.78, 21.0]], "relaxed_positions_A": [[-9.48, 5.08, 6.99], [-10.83, 4.93, 8.33], [-9.47, 8.69, 9.2], [-10.82, 6.31, 9.57], [-9.47, 7.35, 10.74], [-10.82, 8.44, 11.75], [-9.47, 5.98, 12.07], [-10.82, 4.91, 13.16], [-9.46, 8.78, 14.23], [-10.83, 6.37, 14.58], [-9.33, 7.38, 15.58], [-10.82, 8.38, 16.65], [-9.46, 6.06, 17.02], [-10.8, 5.01, 17.97], [-12.28, 4.79, 19.32], [-6.77, 5.08, 6.99], [-8.12, 4.93, 8.33], [-9.47, 3.78, 9.2], [-8.12, 6.31, 9.57], [-6.77, 7.35, 10.74], [-8.12, 8.44, 11.75], [-6.76, 5.98, 12.07], [-8.12, 4.91, 13.16], [-9.51, 3.82, 14.22], [-8.11, 6.24, 14.52], [-6.9, 7.35, 15.61], [-8.11, 8.48, 16.78], [-6.81, 5.99, 17.24], [-8.12, 4.77, 17.93], [-9.32, 5.12, 19.34], [-4.06, 5.08, 6.99], [-5.42, 4.93, 8.33], [-6.77, 3.78, 9.2], [-5.41, 6.31, 9.57], [-4.06, 7.35, 10.74], [-8.12, 3.53, 11.75], [-4.06, 5.98, 12.07], [-5.41, 4.91, 13.16], [-6.74, 3.82, 14.22], [-5.4, 6.33, 14.64], [-6.61, 2.47, 15.63], [-8.17, 3.46, 16.58], [-3.99, 6.07, 17.16], [-5.17, 4.84, 18.17], [-6.83, 3.89, 18.88], [-1.36, 5.08, 6.99], [-2.71, 4.93, 8.33], [-4.06, 3.78, 9.2], [-2.71, 6.31, 9.57], [-4.06, 2.44, 10.74], [-5.41, 3.53, 11.75], [-1.35, 5.98, 12.07], [-2.71, 4.91, 13.16], [-4.07, 3.82, 14.21], [-2.69, 6.24, 14.56], [-4.17, 2.49, 15.63], [-5.38, 3.66, 16.69], [-1.38, 6.07, 17.25], [-2.79, 4.79, 18.1], [-4.06, 3.68, 19.24], [-12.18, 5.08, 6.99], [-0.0, 0.02, 8.33], [1.35, 3.78, 9.2], [0.0, 1.4, 9.57], [-12.18, 7.35, 10.74], [-0.0, 3.53, 11.75], [-12.18, 5.98, 12.07], [0.0, 0.0, 13.16], [1.34, 3.85, 14.2], [-0.02, 1.36, 14.51], [1.22, 2.49, 15.54], [0.04, 3.67, 16.67], [-12.17, 6.1, 17.05], [2.73, 4.92, 17.85], [1.42, 4.89, 19.26], [1.35, 5.08, 6.99], [-0.0, 4.93, 8.33], [-1.35, 3.78, 9.2], [-2.71, 1.4, 9.57], [-1.35, 2.44, 10.74], [-2.71, 3.53, 11.75], [-1.35, 1.07, 12.07], [0.0, 4.91, 13.16], [-1.33, 3.85, 14.2], [-2.69, 1.43, 14.65], [-1.23, 2.51, 15.57], [-2.72, 3.54, 16.67], [-1.28, 1.29, 17.16], [0.07, 4.94, 17.97], [-1.16, 4.25, 19.28], [-4.26, 5.61, 31.15], [-4.49, 3.44, 31.3], [-6.41, 3.02, 30.28], [-6.99, 4.97, 29.25], [-4.3, 2.54, 29.18], [-4.1, 5.69, 27.22], [-4.49, 3.49, 27.2], [-6.38, 3.02, 26.2], [-6.91, 4.94, 25.24], [-4.23, 2.5, 25.13], [-3.99, 5.68, 23.18], [-4.41, 3.49, 23.11], [-6.3, 3.01, 22.1], [-6.86, 4.98, 21.27], [-5.24, 6.32, 21.14], [-8.04, 4.63, 31.15], [-5.57, 7.37, 31.3], [-7.49, 6.95, 30.28], [-10.77, 3.98, 29.25], [-5.38, 6.47, 29.18], [-7.89, 4.71, 27.22], [-5.57, 7.42, 27.2], [-7.46, 6.95, 26.2], [-10.73, 3.96, 25.24], [-5.29, 6.41, 25.16], [-7.78, 4.66, 23.25], [-5.45, 7.39, 23.19], [-7.37, 6.88, 22.26], [-10.66, 3.85, 21.39], [-9.04, 5.29, 21.24], [-9.13, 8.56, 31.15], [-9.36, 6.39, 31.3], [-11.28, 5.97, 30.28], [1.67, 3.0, 29.25], [-9.17, 5.49, 29.18], [-8.97, 8.64, 27.22], [-9.36, 6.44, 27.2], [-11.25, 5.97, 26.2], [1.69, 2.97, 25.18], [-9.1, 5.42, 25.19], [-8.94, 8.57, 23.28], [-9.31, 6.35, 23.2], [-11.22, 5.92, 22.2], [-11.8, 7.82, 21.16], [-10.08, 9.24, 21.18], [0.61, 2.67, 31.15], [0.38, 0.49, 31.3], [1.16, 4.99, 30.28], [-2.12, 2.02, 29.25], [-10.25, 9.42, 29.18], [0.77, 2.74, 27.22], [0.38, 0.54, 27.2], [1.19, 4.98, 26.2], [-2.08, 2.0, 25.19], [-10.21, 9.36, 25.17], [0.76, 2.73, 23.13], [-13.14, 5.39, 23.15], [1.21, 4.97, 22.08], [-2.07, 2.01, 21.15], [-0.44, 3.43, 21.01], [-3.17, 1.68, 31.15], [-0.7, 4.42, 31.3], [-2.62, 4.0, 30.28], [-3.2, 5.95, 29.25], [-0.51, 3.53, 29.18], [-3.02, 1.76, 27.22], [-0.7, 4.47, 27.2], [-2.59, 4.0, 26.2], [-3.13, 5.93, 25.21], [-0.46, 3.48, 25.13], [-2.99, 1.78, 23.11], [-0.67, 4.47, 23.12], [-2.54, 4.07, 22.07], [-3.12, 6.04, 20.95], [-4.15, 2.62, 20.93]], "largest_force_eV_per_A": 0.061}, "notes_on_the_results": {"warnings": ["The joined cell has rearranged, moving an atom of O in MoO₂ by 1.3 Å, and another search could end elsewhere."]}, "run_times": ["structure search with the learned potential PET-MAD and D3 (165 atoms): 409 s on 16 vCPUs (AMD EPYC).", "r²SCAN+rVV10 relaxation of a slab in our DFT code, 3 runs (75 to 165 atoms): 111 to 1,211 s each on 16 vCPUs (AMD EPYC).", "r²SCAN+rVV10 single point of a slab in our DFT code, 3 runs (75 to 165 atoms): 49 to 216 s each on 16 vCPUs (AMD EPYC, Intel Xeon)."]}